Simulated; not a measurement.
{"material": "Si/Ge₀.₉₆₈₇₅Sn₀.₀₃₁₂₅ on Si₀.₅Ge₀.₅(001)", "family": "junctions of silicon, germanium and tin", "design": {"substrate": "Si0.5Ge0.5", "face": "001", "first": "Si", "second": "Ge0.96875Sn0.03125"}, "junction": "Si/Ge₀.₉₆₈₇₅Sn₀.₀₃₁₂₅ on Si₀.₅Ge₀.₅(001)", "substrate": "Si0.5Ge0.5", "face": "001", "method": "VASP. Each layer is strained to the substrate's lattice and relaxed in r²SCAN+rVV10. Its band edges are HSE06's, plus the shift that spin–orbit coupling gives the valence edge in r²SCAN. A superlattice of the two, relaxed in r²SCAN, lines them up. An alloy's conduction edge is the centre of its lowest unfolded valley. Its valence edge comes from the centre of its cell's three top levels, split again by the standard three-band formula, with its parents' calculated splitting under this strain and the cell's own strength of spin–orbit coupling.", "check_against_measurements": {"summary": "Against 19 measured junctions on (001), the barrier for holes missed by 0.10 eV on average, which passed narrowly. Most were measured by only one laboratory each, 17 have pure silicon as one side, and only three differ in tin, by up to 10%. The four barriers for electrons all join silicon to alloys with at most 35% germanium, so those in germanium-rich or tin alloys are unchecked, as are junctions of germanium with its tin alloys, the (110) face and the gaps.", "properties": {"barrier for holes": {"bar": "met", "least_change_taken_as_resolved": "0.2 eV"}, "barrier for electrons": {"bar": "missed, with only four measured junctions against the six needed, though those were 0.05 eV off on average", "least_change_taken_as_resolved": "0.2 eV"}}}, "limits": "The atoms are at rest and the interfaces abrupt. Each layer is taken as coherent and uniform, whether or not it could be grown so. This method's gaps are mostly too small, by up to about 0.3 eV in cubic III–V compounds, 0.5 in cubic II–VI ones and 0.9 in ZnO, so it can close a narrow gap that is really open. Against the centre of the top levels in cells of 256 atoms, in r²SCAN without spin–orbit coupling, an alloy's valence edge was mostly within 0.04 eV, but up to 0.12 too low in alloys of very unlike anions, whose highest, partly localised level lay up to 0.18 above it. The small cell also mixes the valleys, so the conduction edge can lie 0.3 eV above the cell's lowest level, and is then uncertain by about 0.1.", "definition": "A barrier is the step in energy that a carrier meets in passing from the first layer into the second, as the mean of the superlattice's two interfaces. For electrons it is the second layer's conduction edge less the first's, and for holes the first layer's valence edge less the second's.", "barriers_eV": {"HSE06": {"electrons": 0.622, "holes": -0.758}, "HSE06 with spin–orbit coupling": {"electrons": 0.622, "holes": -0.859}}, "alignment_as_calculated": "of type III (a broken gap), with electrons in the first layer and holes in the second, whose edges overlap by 0.07 eV (within the method's error of touching)", "first_layer": {"material": "Si", "cell": "four atoms", "unstrained_a_by_Vegards_law_A": 5.432, "mean_strain_in_plane_percent": 2.01, "strain_along_growth_axis_percent": -1.54, "mean_tensile_stress_in_plane_GPa": 3.5, "mean_bond_lengths_A": {"Si–Si": 2.372}, "band_gap_eV": {"HSE06": 0.794, "HSE06 with spin–orbit coupling": 0.793}, "HSE06_valleys_above_conduction_edge_eV": {"Δ": [0.33, 0.33, -0.0], "X": [0.47, 0.47, 0.18], "L": [1.13, 1.13, 1.13, 1.13], "Γ": [2.26]}, "r2SCAN_splitting_of_top_two_valence_bands_eV": 0.239, "structure_before_relaxing": {"cell_A": [[3.918, 0.0, 0.0], [0.0, 3.918, 0.0], [0.0, 0.0, 5.332]], "symbols": ["Si", "Si", "Si", "Si"], "positions_A": [[0.0, 0.0, 0.666], [1.959, 0.0, 1.999], [1.959, 1.959, 3.332], [0.0, 1.959, 4.665]]}, "structure_after_relaxing": {"cell_A": [[3.918, 0.0, 0.0], [0.0, 3.918, 0.0], [0.0, 0.0, 5.348]], "symbols": ["Si", "Si", "Si", "Si"], "positions_A": [[-0.0, 0.0, 0.669], [1.959, -0.0, 2.006], [1.959, 1.959, 3.343], [0.0, 1.959, 4.68]]}}, "second_layer": {"material": "Ge0.96875Sn0.03125", "cell": "one special quasirandom structure of 32 atoms", "unstrained_a_by_Vegards_law_A": 5.678, "mean_strain_in_plane_percent": -2.41, "strain_along_growth_axis_percent": 1.9, "mean_tensile_stress_in_plane_GPa": -3.7, "mean_bond_lengths_A": {"Ge–Ge": 2.428, "Ge–Sn": 2.55}, "band_gap_eV": {"HSE06": 0.658, "HSE06 with spin–orbit coupling": 0.555}, "HSE06_valleys_above_conduction_edge_eV": {"L": [0.0, 0.0, 0.0, 0.0], "Δ": [0.06, 0.06, 0.47], "Γ": [0.22], "X": [0.23, 0.23, 0.6]}, "splitting_of_top_two_valence_bands_from_its_parents_under_this_strain_eV": 0.142, "small_cells_own_highest_level_above_the_valence_edge_eV": 0.009, "structure_before_relaxing": {"cell_A": [[7.836, 0.0, 0.0], [0.0, 7.836, 0.0], [0.0, 0.0, 11.62]], "symbols": ["Ge", "Ge", "Ge", "Ge", "Ge", "Ge", "Ge", "Ge", "Ge", "Ge", "Ge", "Ge", "Ge", "Ge", "Ge", "Ge", "Ge", "Ge", "Ge", "Ge", "Ge", "Ge", "Ge", "Ge", "Ge", "Ge", "Ge", "Ge", "Ge", "Sn", "Ge", "Ge"], "positions_A": [[0.0, 0.0, 0.726], [1.959, 0.0, 2.179], [1.959, 1.959, 3.631], [0.0, 1.959, 5.084], [0.0, 0.0, 6.536], [1.959, 0.0, 7.989], [1.959, 1.959, 9.441], [0.0, 1.959, 10.894], [0.0, 3.918, 0.726], [1.959, 3.918, 2.179], [1.959, 5.877, 3.631], [0.0, 5.877, 5.084], [0.0, 3.918, 6.536], [1.959, 3.918, 7.989], [1.959, 5.877, 9.441], [0.0, 5.877, 10.894], [3.918, 0.0, 0.726], [5.877, 0.0, 2.179], [5.877, 1.959, 3.631], [3.918, 1.959, 5.084], [3.918, 0.0, 6.536], [5.877, 0.0, 7.989], [5.877, 1.959, 9.441], [3.918, 1.959, 10.894], [3.918, 3.918, 0.726], [5.877, 3.918, 2.179], [5.877, 5.877, 3.631], [3.918, 5.877, 5.084], [3.918, 3.918, 6.536], [5.877, 3.918, 7.989], [5.877, 5.877, 9.441], [3.918, 5.877, 10.894]]}, "structure_after_relaxing": {"cell_A": [[7.836, 0.0, 0.0], [0.0, 7.836, 0.0], [0.0, 0.0, 11.571]], "symbols": ["Ge", "Ge", "Ge", "Ge", "Ge", "Ge", "Ge", "Ge", "Ge", "Ge", "Ge", "Ge", "Ge", "Ge", "Ge", "Ge", "Ge", "Ge", "Ge", "Ge", "Ge", "Ge", "Ge", "Ge", "Ge", "Ge", "Ge", "Ge", "Ge", "Sn", "Ge", "Ge"], "positions_A": [[0.017, -0.0, 0.745], [1.959, -0.0, 2.17], [1.959, 1.942, 3.594], [0.015, 1.94, 5.039], [-0.001, 0.0, 6.514], [1.959, 0.0, 7.955], [1.959, 1.96, 9.397], [0.019, 1.944, 10.872], [0.001, 3.918, 0.726], [1.959, 3.918, 2.172], [1.959, 5.894, 3.594], [0.015, 5.896, 5.039], [0.082, 3.918, 6.427], [1.959, 3.918, 7.943], [1.959, 5.876, 9.397], [0.019, 5.892, 10.872], [3.901, -0.0, 0.745], [5.877, -0.0, 2.167], [5.877, 1.958, 3.614], [3.903, 1.94, 5.039], [3.919, -0.0, 6.514], [5.877, -0.0, 7.967], [5.877, 1.877, 9.484], [3.9, 1.944, 10.872], [3.917, 3.918, 0.726], [5.877, 3.918, 2.17], [5.877, 5.878, 3.614], [3.903, 5.896, 5.039], [3.836, 3.918, 6.427], [5.877, 3.918, 7.955], [5.877, 5.96, 9.484], [3.9, 5.892, 10.872]]}}, "superlattice_before_relaxing": {"cell_A": [[7.836, 0.0, 0.0], [0.0, 7.836, 0.0], [0.0, 0.0, 33.402]], "symbols": ["Si", "Si", "Si", "Si", "Si", "Si", "Si", "Si", "Si", "Si", "Si", "Si", "Si", "Si", "Si", "Si", "Si", "Si", "Si", "Si", "Si", "Si", "Si", "Si", "Si", "Si", "Si", "Si", "Si", "Si", "Si", "Si", "Si", "Si", "Si", "Si", "Si", "Si", "Si", "Si", "Si", "Si", "Si", "Si", "Si", "Si", "Si", "Si", "Ge", "Ge", "Ge", "Ge", "Ge", "Ge", "Ge", "Ge", "Ge", "Ge", "Ge", "Ge", "Ge", "Ge", "Ge", "Ge", "Ge", "Ge", "Ge", "Ge", "Ge", "Ge", "Ge", "Ge", "Ge", "Ge", "Ge", "Ge", "Ge", "Sn", "Ge", "Ge", "Ge", "Ge", "Ge", "Ge", "Ge", "Ge", "Ge", "Ge", "Ge", "Ge", "Ge", "Ge", "Ge", "Ge", "Ge", "Ge"], "positions_A": [[0.0, 0.0, 0.669], [1.959, 0.0, 2.006], [1.959, 1.959, 3.343], [0.0, 1.959, 4.68], [0.0, 0.0, 6.017], [1.959, 0.0, 7.354], [1.959, 1.959, 8.691], [0.0, 1.959, 10.028], [0.0, 0.0, 11.365], [1.959, 0.0, 12.702], [1.959, 1.959, 14.039], [0.0, 1.959, 15.377], [0.0, 3.918, 0.669], [1.959, 3.918, 2.006], [1.959, 5.877, 3.343], [0.0, 5.877, 4.68], [0.0, 3.918, 6.017], [1.959, 3.918, 7.354], [1.959, 5.877, 8.691], [0.0, 5.877, 10.028], [0.0, 3.918, 11.365], [1.959, 3.918, 12.702], [1.959, 5.877, 14.039], [0.0, 5.877, 15.377], [3.918, 0.0, 0.669], [5.877, 0.0, 2.006], [5.877, 1.959, 3.343], [3.918, 1.959, 4.68], [3.918, 0.0, 6.017], [5.877, 0.0, 7.354], [5.877, 1.959, 8.691], [3.918, 1.959, 10.028], [3.918, 0.0, 11.365], [5.877, 0.0, 12.702], [5.877, 1.959, 14.039], [3.918, 1.959, 15.377], [3.918, 3.918, 0.669], [5.877, 3.918, 2.006], [5.877, 5.877, 3.343], [3.918, 5.877, 4.68], [3.918, 3.918, 6.017], [5.877, 3.918, 7.354], [5.877, 5.877, 8.691], [3.918, 5.877, 10.028], [3.918, 3.918, 11.365], [5.877, 3.918, 12.702], [5.877, 5.877, 14.039], [3.918, 5.877, 15.377], [0.017, 0.0, 16.79], [1.959, 0.0, 18.215], [1.959, 1.942, 19.639], [0.015, 1.94, 21.084], [7.835, 0.0, 22.559], [1.959, 0.0, 24.0], [1.959, 1.96, 25.442], [0.019, 1.944, 26.917], [0.001, 3.918, 16.771], [1.959, 3.918, 18.217], [1.959, 5.894, 19.639], [0.015, 5.896, 21.084], [0.082, 3.918, 22.472], [1.959, 3.918, 23.988], [1.959, 5.876, 25.442], [0.019, 5.892, 26.917], [3.901, 0.0, 16.79], [5.877, 0.0, 18.213], [5.877, 1.958, 19.659], [3.903, 1.94, 21.084], [3.919, 0.0, 22.559], [5.877, 0.0, 24.012], [5.877, 1.877, 25.529], [3.9, 1.944, 26.917], [3.917, 3.918, 16.771], [5.877, 3.918, 18.215], [5.877, 5.878, 19.659], [3.903, 5.896, 21.084], [3.836, 3.918, 22.472], [5.877, 3.918, 24.0], [5.877, 5.96, 25.529], [3.9, 5.892, 26.917], [0.017, 0.0, 28.362], [1.959, 0.0, 29.786], [1.959, 1.942, 31.21], [0.015, 1.94, 32.655], [0.001, 3.918, 28.342], [1.959, 3.918, 29.788], [1.959, 5.894, 31.21], [0.015, 5.896, 32.655], [3.901, 0.0, 28.362], [5.877, 0.0, 29.784], [5.877, 1.958, 31.23], [3.903, 1.94, 32.655], [3.917, 3.918, 28.342], [5.877, 3.918, 29.786], [5.877, 5.878, 31.23], [3.903, 5.896, 32.655]]}, "superlattice_after_relaxing": {"cell_A": [[7.836, 0.0, 0.0], [0.0, 7.836, 0.0], [0.0, 0.0, 33.402]], "symbols": ["Si", "Si", "Si", "Si", "Si", "Si", "Si", "Si", "Si", "Si", "Si", "Si", "Si", "Si", "Si", "Si", "Si", "Si", "Si", "Si", "Si", "Si", "Si", "Si", "Si", "Si", "Si", "Si", "Si", "Si", "Si", "Si", "Si", "Si", "Si", "Si", "Si", "Si", "Si", "Si", "Si", "Si", "Si", "Si", "Si", "Si", "Si", "Si", "Ge", "Ge", "Ge", "Ge", "Ge", "Ge", "Ge", "Ge", "Ge", "Ge", "Ge", "Ge", "Ge", "Ge", "Ge", "Ge", "Ge", "Ge", "Ge", "Ge", "Ge", "Ge", "Ge", "Ge", "Ge", "Ge", "Ge", "Ge", "Ge", "Sn", "Ge", "Ge", "Ge", "Ge", "Ge", "Ge", "Ge", "Ge", "Ge", "Ge", "Ge", "Ge", "Ge", "Ge", "Ge", "Ge", "Ge", "Ge"], "positions_A": [[-0.002, -0.0, 0.663], [1.959, -0.0, 1.995], [1.959, 1.958, 3.336], [0.001, 1.958, 4.675], [0.0, -0.0, 6.013], [1.959, -0.0, 7.351], [1.959, 1.959, 8.688], [0.001, 1.958, 10.027], [0.001, 0.0, 11.366], [1.959, 0.0, 12.706], [1.959, 1.961, 14.044], [-0.004, 1.963, 15.373], [-0.004, 3.918, 0.67], [1.959, 3.918, 1.998], [1.959, 5.878, 3.336], [0.001, 5.878, 4.675], [0.0, 3.918, 6.013], [1.959, 3.918, 7.351], [1.959, 5.878, 8.688], [0.001, 5.878, 10.027], [0.001, 3.918, 11.363], [1.959, 3.918, 12.703], [1.959, 5.876, 14.044], [-0.004, 5.873, 15.373], [3.92, -0.0, 0.663], [5.877, -0.0, 1.998], [5.877, 1.958, 3.339], [3.918, 1.958, 4.675], [3.918, -0.0, 6.013], [5.877, -0.0, 7.351], [5.877, 1.959, 8.689], [3.917, 1.958, 10.027], [3.917, 0.0, 11.366], [5.877, 0.0, 12.703], [5.877, 1.963, 14.037], [3.922, 1.963, 15.373], [3.922, 3.918, 0.67], [5.877, 3.918, 2.005], [5.877, 5.878, 3.339], [3.918, 5.878, 4.675], [3.918, 3.918, 6.013], [5.877, 3.918, 7.351], [5.877, 5.877, 8.689], [3.917, 5.878, 10.027], [3.917, 3.918, 11.363], [5.877, 3.918, 12.696], [5.877, 5.873, 14.037], [3.922, 5.873, 15.373], [-0.012, 0.0, 16.745], [1.959, 0.0, 18.159], [1.959, 1.931, 19.616], [0.019, 1.937, 21.074], [7.836, 0.0, 22.557], [1.959, 0.0, 24.001], [1.959, 1.959, 25.444], [0.022, 1.941, 26.927], [-0.001, 3.918, 16.765], [1.959, 3.918, 18.21], [1.959, 5.905, 19.616], [0.019, 5.899, 21.074], [0.085, 3.918, 22.464], [1.959, 3.918, 23.987], [1.959, 5.877, 25.444], [0.022, 5.896, 26.927], [3.93, 0.0, 16.745], [5.877, 0.0, 18.208], [5.877, 1.957, 19.654], [3.899, 1.937, 21.074], [3.918, 0.0, 22.557], [5.877, 0.0, 24.014], [5.877, 1.874, 25.537], [3.896, 1.941, 26.927], [3.919, 3.918, 16.765], [5.877, 3.918, 18.215], [5.877, 5.879, 19.654], [3.899, 5.899, 21.074], [3.833, 3.918, 22.464], [5.877, 3.918, 24.0], [5.877, 5.962, 25.537], [3.896, 5.896, 26.927], [0.028, -0.0, 28.386], [1.959, -0.0, 29.844], [1.959, 1.971, 31.253], [-0.005, 1.964, 32.686], [0.002, 3.918, 28.348], [1.959, 3.918, 29.795], [1.959, 5.865, 31.253], [-0.005, 5.872, 32.686], [3.89, -0.0, 28.386], [5.877, -0.0, 29.793], [5.877, 1.96, 31.233], [3.923, 1.964, 32.686], [3.916, 3.918, 28.348], [5.877, 3.918, 29.789], [5.877, 5.876, 31.233], [3.923, 5.872, 32.686]]}, "run_times": ["r²SCAN+rVV10 relaxation of a strained layer in VASP, 2 runs (4 to 32 atoms): 91 to 2,296 s each on 16 vCPUs (AMD EPYC).", "r²SCAN and HSE06 levels of a strained layer in VASP, 2 runs (4 to 32 atoms): 33 to 3,100 s each on 16 vCPUs (AMD EPYC).", "r²SCAN levels of a strained layer, without and with spin–orbit coupling, in VASP, 2 runs (4 to 32 atoms): 32 to 1,363 s each on 16 vCPUs (AMD EPYC).", "r²SCAN relaxation of the superlattice in VASP (96 atoms): 879 s on 60 vCPUs (AMD EPYC)."]}